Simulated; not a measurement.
{"formula": "TaV3Se8", "space_group": "P-6m2", "property": "band gap", "method": {"name": "HSE06, without phonons or spin–orbit coupling", "program": "dft", "known_error": "In our tests HSE06 left no gap in two magnets that are measured to have one of about 1 eV or more."}, "notes": ["The calculation keeps the crystal's symmetry, so it could miss a gap that needs orbitals or charges to order, or atoms to pair.", "Spin–orbit coupling, which is left out, can open a gap in a partly filled 4d or 5d shell.", "The remaining notes are on the crystal's structure and ground state.", "Without a U, r²SCAN+rVV10 can turn an insulating sulfide or selenide with moments into a metal, as r²SCAN did GaV₄S₈ in our tests, though most such metals had no gap in HSE06 either.", "r²SCAN+rVV10 can give a metal moments that are too large, or that the real one lacks, and can choose the wrong order."], "caution": "The crystal's structure or ground state is in some doubt; see the notes after the results.", "structure": {"cell": {"a": 3.374, "c": 25.527}, "sites": [["Ta", "1a", 0, 0, 0], ["V", "1d", "1/3", "2/3", 0.5], ["V", "2h", "1/3", "2/3", 0.2522], ["Se", "2g", 0, 0, 0.4384], ["Se", "2h", "1/3", "2/3", 0.0663], ["Se", "2i", "2/3", "1/3", 0.1905], ["Se", "2i", "2/3", "1/3", 0.3136]], "relaxed_in": "r²SCAN+rVV10", "starting_structure": "a calculated one, made by putting other elements into a structure from the Materials Project or the Crystallography Open Database and relaxing it with the learned potential PET-OMat"}, "values": {"band_gap_eV": 0.0}, "ground_state": {"method": "r²SCAN+rVV10", "program": "dft", "energy_above_hull_meV_per_atom": 29, "band_gap_eV": 0.0, "band_gap_with_spin_orbit_eV": 0.0, "magnetic_order": "ferrimagnetic", "kind_of_order_is_decided_in_this_method": false}, "notes_on_the_results": {"notes": ["It isn't counted as a half-metal in HSE06: the minority spin has a gap of 0.27 eV, but the Fermi level lies at or beyond its upper edge.", "The remaining notes are on the crystal's structure and ground state.", "Another structure of this formula, one from Alexandria in space group R-3m, lies 12 meV per atom below the crystal.", "The magnetic order is undecided, since the lowest states are too close to rank with confidence."]}, "run_times": {"this_property": ["HSE06 single point with band energies, 2 runs (12 atoms, 128 k-points, spin-polarised): 18 min (bands at 3 k-points) and 20 min (bands at 1 k-point) on 16 vCPUs.", "PBEsol+U single point, 3 runs (12 atoms, 25 k-points, spin-polarised): 20 to 51 s each on 4 vCPUs, summing to 1.9 min.", "PBEsol+U search for the lowest filling of the orbitals (12 atoms, 25 k-points, spin-polarised, light settings): 7.5 min on 4 vCPUs (Intel Xeon 6975P-C).", "PBEsol+U single point (12 atoms, 25 k-points, spin-polarised): 10 s on 4 vCPUs (Intel Xeon 6975P-C).", "HSE06 single point with band energies, with its SCF unconverged, 2 runs (12 atoms, 128 k-points, bands at 3 k-points, spin-polarised): 35 s to 2.3 min each on 32 vCPUs (AMD EPYC).", "Together these used 12 vCPU-hours."]}}